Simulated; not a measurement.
{"formula": "Cu2ZnGeSe4", "space_group": "I-4", "property": "relaxed structure and ground state", "method": {"name": "MS2", "program": "VASP 6.6.1", "in_general": "The crystal is relaxed with density functional theory in VASP, a plane-wave PAW code, using MS2, a meta-GGA functional, with spin. DFT starts from a learned potential's guess (PET-MAD or PET-OMat) where that lies near the starting structure, and from the starting structure too where the guess goes far. A few collinear magnetic orders are tried wherever a moment survives, and the relaxation keeps the starting symmetry unless such an order lowers it. All this is at 0 K, for perfectly ordered crystals, without zero-point energy, spin–orbit coupling, a Hubbard U or long-range dispersion forces. VASP gives the energies, forces and stresses, and our own optimiser moves the atoms and the cell, with the stress corrected for the finite cutoff. In our tests, runs on one structure settled in states up to 0.17 eV per atom apart, and volumes were up to 8% too small."}, "structure": {"cell": {"a": 5.574, "c": 11.069}, "sites": [["Cu", "2a", 0, 0, 0], ["Cu", "2c", 0, 0.5, 0.25], ["Zn", "2b", 0, 0, 0.5], ["Ge", "2d", 0, 0.5, 0.75], ["Se", "8g", 0.2459, 0.2452, 0.1255]], "relaxed_in": "MS2", "starting_structure": "a calculated one from the Open Quantum Materials Database", "before_relaxation": {"space_group": "I-4", "cell": {"a": 5.679, "c": 11.235}, "sites": [["Cu", "2a", 0, 0, 0], ["Cu", "2c", 0, 0.5, 0.25], ["Zn", "2b", 0, 0, 0.5], ["Ge", "2d", 0, 0.5, 0.75], ["Se", "8g", 0.2434, 0.2463, 0.1252]]}}, "values": {"volume_Å3_per_atom": 21.49, "density_g_per_cm3": 5.61, "formation_energy_eV_per_atom": -0.308, "band_gap_eV": 0.24, "least_direct_gap_eV": 0.24, "magnetic_order": "none"}, "notes_on_the_results": {"notes": ["Relaxed Cu₂ZnGeSe₄: space group I-4, 8 atoms in the primitive cell, 21.49 Å³ per atom, 5.61 g/cm³", "Neighbours: Cu1 has 4 Se at 2.38 Å [CuSe₄ tetrahedron]. Cu2 has 4 Se at 2.41 Å [CuSe₄ tetrahedron]. Zn has 4 Se at 2.44 Å [ZnSe₄ tetrahedron]. Ge has 4 Se at 2.40 Å [GeSe₄ tetrahedron]. Se has 2 Cu at 2.38 and 2.41 Å, 1 Ge at 2.40 Å and 1 Zn at 2.44 Å. The shortest Cu–Cu distance is 3.93 Å, Cu–Zn 3.93 Å, Cu–Ge 3.93 Å and Zn–Ge 3.93 Å.", "Formation energy: −0.308 eV per atom, from fcc Cu (space group Fm-3m), hcp Zn (space group P6_3/mmc), Ge (space group Fd-3m) and trigonal Se (space group P3_121).", "Magnetism: no moments survive from a start with parallel spins.", "Band gap (MS2): 0.24 eV, direct, at Γ."]}, "run_times": {"this_calculation": ["The learned potential PET-MAD, first guess at the structure, which DFT may not use (8 atoms): 13 s on 4 vCPUs (AMD EPYC).", "VASP, MS2 single point, 2 runs (8 atoms): 5.0 min (32 k-points, spin-polarised, light settings) and 7.5 min (128 k-points) on 4 vCPUs (AMD EPYC).", "The learned potential PET-OMat, finite-difference Hessian to precondition DFT's relaxation (8 atoms): 9 s on 4 vCPUs (Intel Xeon).", "VASP, MS2 relaxation (8 atoms, 4×4×4 k-mesh, 3 steps): 5.2 min on 16 vCPUs (AMD EPYC).", "VASP, MS2 single point with band energies (8 atoms, 128 k-points, bands at 132 k-points): 11 min on 16 vCPUs (AMD EPYC).", "Together these used 5.1 vCPU-hours."]}}